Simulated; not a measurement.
{"formula": "Cd2Ta2O7", "space_group": "Fd-3m", "property": "Seebeck coefficient against doping and temperature", "of": {"carriers": "electrons"}, "method": {"name": "Boltzmann equation at a constant relaxation time, on r²SCAN's bands with spin–orbit coupling", "program": "The DFT code and BoltzTraP2 26.3.1", "known_error": "In our only tests with gaps over 1 eV in r²SCAN, on three oxides and TiCoSb, whose gaps reach 2.2 eV, it fell short of all 14 measured coefficients, typically by a third."}, "notes": ["BoltzTraP2 interpolated the bands from 51 k-points that symmetry leaves distinct, and misses further points near the edges by about 3 meV.", "Each mass is that of one parabolic band with as many electrons and the same conductivity or Seebeck coefficient.", "While one sign of carrier conducts, the coefficient depends on how the relaxation time changes with energy, and not on its length. The second set of values has scattering in proportion to the density of states, which in doped crystals missed measurements by more, nearly always falling short, and sometimes had the wrong sign.", "The highest power factor is sought among the dopings of 10¹⁷ to 10²¹ per cm³ that give the coefficient the carriers' own sign, and leave the Fermi level within 0.5 eV of the gap.", "Doping only moves the Fermi level in the static crystal's bands, which is crude at 10²¹ per cm³. Phonon drag and polarons are left out, and whether the crystal can be so doped or so heated isn't calculated.", "The remaining notes are on the crystal's structure and ground state.", "The gap in r²SCAN is typically 20 to 30% too narrow, by our tests."], "caution": "Some of these results are doubtful; see the notes after them.", "structure": {"origin_choice": 2, "cell": {"a": 10.391}, "sites": [["Cd", "16c", 0, 0, 0], ["Ta", "16d", 0.5, 0.5, 0.5], ["O", "8a", 0.125, 0.125, 0.125], ["O", "48f", 0.4321, 0.125, 0.125]], "relaxed_in": "r²SCAN", "starting_structure": "a measured one from the Crystallography Open Database"}, "values": {"net_doping_per_cm3": [1e+18, 1e+19, 1e+20, 1e+21], "seebeck_coefficient_microvolt_per_K": {"300 K": [-358, -172, -50, null], "600 K": [-448, -255, -95, null], "900 K": [-503, -307, -132, null]}, "seebeck_coefficient_with_scattering_by_density_of_states_microvolt_per_K": {"300 K": [-307, -131, -28, null], "600 K": [-397, -206, -58, null], "900 K": [-449, -254, -86, null]}, "conductivity_over_relaxation_time_1e18_per_ohm_m_s": {"300 K": [0.079, 0.78, 7.0, null], "600 K": [0.075, 0.75, 6.9, null], "900 K": [0.072, 0.71, 6.7, null]}, "fermi_level_above_the_conduction_band_bottom_eV": {"300 K": [-0.04, 0.03, 0.21, null], "600 K": [-0.14, -0.01, 0.2, null], "900 K": [-0.26, -0.07, 0.18, null]}, "conductivity_mass_in_electron_masses": {"300 K": [0.36, 0.36, 0.4, null], "600 K": [0.37, 0.38, 0.41, null], "900 K": [0.39, 0.4, 0.42, null]}, "seebeck_mass_in_electron_masses": {"300 K": [0.35, 0.35, 0.36, null], "600 K": [0.35, 0.35, 0.36, null], "900 K": [0.36, 0.36, 0.37, null]}, "highest_power_factor_over_relaxation_time_1e10_W_per_m_K2_s": {"300 K": 2.4, "600 K": 6.6, "900 K": 12}, "doping_at_that_power_factor_per_cm3": {"300 K": 2e+19, "600 K": 5e+19, "900 K": 9e+19}, "seebeck_coefficient_at_that_power_factor_microvolt_per_K": {"300 K": -130, "600 K": -135, "900 K": -137}, "gap_of_these_bands_eV": 2.63}, "ground_state": {"method": "r²SCAN", "program": "dft", "energy_above_hull_meV_per_atom": 0, "magnetic_order": "none"}, "notes_on_the_results": {"notes": ["The bands have a gap of 2.63 eV, against a gap of 2.65 eV without spin–orbit coupling.", "Within 0.3 eV of their bottom, the conduction bands have minima at Γ (one valley).", "A null Seebeck coefficient at one doping is where the Fermi level would lie over 0.5 eV beyond the gap, which wasn't calculated."]}, "run_times": {"this_property": ["r²SCAN+SOC single point with band energies, 3 runs (22 atoms, 3×3×3 k-mesh): from 7 s (bands at 10 k-points) to 49 s (bands at 63 k-points) on 16 vCPUs, summing to 69 s.", "BoltzTraP2, band interpolation and Boltzmann transport (22 atoms, 17 bands, 51 irreducible k-points): 5 s on 4 vCPUs (AMD EPYC).", "BoltzTraP2, band interpolation and search for valleys (22 atoms, 17 bands, 51 irreducible k-points): 2 s on 4 vCPUs (AMD EPYC).", "Together these used 19 vCPU-minutes."]}}